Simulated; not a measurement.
{"formula": "La6Zn3Al", "space_group": "P2_1/m", "property": "relaxed structure and formation energy", "method": {"name": "r²SCAN", "program": "dft", "known_error": "On alloys and other crystals with few anions or none in our tests, it missed measured formation enthalpies by 0.05 eV per atom and volumes by 1.5% on average. Its competing phases and elements may have used any of our builds. Put on one zero, their energies agreed within 0.13 meV per atom in nine of ten, but about one magnetic run in fifty ended in another state."}, "notes": ["The hull is built from a list of measured and predicted phases of these elements, in the same method. Most of those were relaxed by a learned potential and then loosely by DFT, which in a few left the potential's cell as it was.", "The states at the Fermi level are averaged over about 0.1 eV.", "A label such as La1 counts that element's sites, in the structure's order.", "The formation energy is relative to double hcp La, hcp Zn and fcc Al.", "Our list of phases has no other structure of this formula, so none was compared."], "structure": {"cell": {"a": 9.536, "b": 5.256, "c": 11.76, "beta": 105.5}, "sites": [["La", "2e", 0.0128, 0.25, 0.4079], ["La", "2e", 0.2311, 0.25, 0.993], ["La", "2e", 0.3851, 0.25, 0.3479], ["La", "2e", 0.3934, 0.25, 0.6141], ["La", "2e", 0.653, 0.25, 0.1698], ["La", "2e", 0.8553, 0.25, 0.8197], ["Zn", "2e", 0.1248, 0.25, 0.7187], ["Zn", "2e", 0.7318, 0.25, 0.5329], ["Zn", "2e", 0.9671, 0.25, 0.1267], ["Al", "2e", 0.5506, 0.25, 0.8863]], "relaxed_in": "r²SCAN", "before_relaxation": {"source": "a calculated one from the Alexandria database", "space_group": "P2_1/m", "cell": {"a": 9.53, "b": 5.286, "c": 11.756, "beta": 105.89}, "sites": [["La", "2e", 0.0162, 0.25, 0.406], ["La", "2e", 0.2376, 0.25, 0.9949], ["La", "2e", 0.3837, 0.25, 0.3477], ["La", "2e", 0.3932, 0.25, 0.616], ["La", "2e", 0.6538, 0.25, 0.1729], ["La", "2e", 0.8546, 0.25, 0.8194], ["Zn", "2e", 0.1243, 0.25, 0.7179], ["Zn", "2e", 0.7321, 0.25, 0.5316], ["Zn", "2e", 0.9654, 0.25, 0.121], ["Al", "2e", 0.5502, 0.25, 0.8886]]}}, "values": {"formation_energy_eV_per_atom": -0.271, "energy_above_hull_meV_per_atom": 33, "cohesive_energy_eV_per_atom": 3.43, "band_gap_eV": 0.0, "states_at_fermi_level_per_eV_per_atom": 0.84, "unenhanced_sommerfeld_coefficient_mJ_per_K2_per_mol_of_atoms": 1.97, "density_g_per_cm3": 6.18, "volume_Å3_per_atom": 28.4, "magnetic_order": "none", "dimensions_of_bonding": 3, "is_polar": false, "nearest_neighbours_Å": {"La–Zn": 3.1, "La–La": 3.11, "La–Al": 3.15}, "neighbours": {"La1": "7 Zn at 3.13 to 3.52 Å and 5 La (2 at 3.46, 1 at 3.79 and 2 at 3.80 Å)", "La2": "4 Zn (1 at 3.11, 1 at 3.30 and 2 at 3.32 Å), 3 Al (2 at 3.42 and 1 at 3.59 Å) and 7 La at 3.60 to 4.04 Å", "La3": "8 La at 3.11 to 4.04 Å, 3 Zn (2 at 3.31 and 1 at 3.44 Å) and 2 Al at 3.97 Å", "La4": "6 La (3 at 3.11 to 3.33 and 3 at 3.76 to 3.79 Å), 4 Zn (1 at 3.12, 2 at 3.20 and 1 at 3.60 Å) and 1 Al at 3.15 Å", "La5": "4 Zn (1 at 3.17, 2 at 3.41 and 1 at 4.13 Å), 3 Al (1 at 3.21 and 2 at 3.23 Å) and 7 La at 3.60 to 4.00 Å", "La6": "5 Zn at 3.10 to 3.48 Å, 1 Al at 3.20 Å and 5 La (1 at 3.62, 2 at 3.66 and 2 at 3.69 Å)", "Zn1 and Zn3": "8 La at 3.10 to 3.52 Å and 2 Zn at 3.44 Å", "Zn2": "11 La (10 at 3.20 to 3.60 and 1 at 4.13 Å) and 1 Zn at 3.80 Å", "Al": "10 La at 3.15 to 3.97 Å"}, "lowest_mixture_of_other_formulas": [{"formula": "La2Zn", "space_group": "I4/mmm", "share_of_atoms": 0.6, "formation_energy_eV_per_atom": -0.242, "structure_is_by_analogy": true}, {"formula": "LaAl", "space_group": "Cmcm", "share_of_atoms": 0.2, "formation_energy_eV_per_atom": -0.466, "structure_is_from": "the Materials Project"}, {"formula": "LaZn", "space_group": "Pm-3m", "share_of_atoms": 0.2, "formation_energy_eV_per_atom": -0.329, "structure_is_from": "the Materials Project"}], "energy_above_that_mixture_meV_per_atom": 33}, "notes_on_the_results": {"notes": ["DFT reaches this structure both by itself and after a learned potential has taken the relaxation's first steps. No distortion of lower symmetry was looked for, except any that an order of spins or orbitals brings, so the crystal may be unstable against one.", "No lower state came from starting with parallel or opposed spins."]}, "run_times": {"relaxation_and_ground_state": ["The learned potential PET-MAD, first guess at the structure, which DFT may not use (20 atoms): 17 s on 4 vCPUs (Intel Xeon).", "r²SCAN single point, 2 runs (20 atoms, 18 k-points, spin-polarised): 95 s to 1.8 min each on 4 vCPUs (Intel Xeon).", "r²SCAN single point, 22 runs (20 atoms): from 9 s (60 k-points, light settings) to 85 s (60 k-points, spin-polarised, light settings) on 16 vCPUs, summing to 11 min.", "r²SCAN relaxation, 2 runs (20 atoms): 16 s (32 k-points, 6 steps) and 44 s (72 k-points, 11 steps) on 16 vCPUs (AMD EPYC).", "r²SCAN single point with band energies (20 atoms, 80 k-points, bands at 141 k-points): 36 s on 16 vCPUs (AMD EPYC).", "Together these used 3.6 vCPU-hours."]}}